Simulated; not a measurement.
{"film": "amorphous InGaZnO₄ of low density (5.53 g/cm³)", "defect": "an oxygen vacancy", "method": "Plane-wave PAW DFT in VASP 6.6.1, with the potentials In_d, Ga_d_GW, Zn, O and H, at 450 eV, in a periodic amorphous cell of about 72 metal atoms, made self-consistent at the one k-point (¼, ¼, ¼). Each run begins with a rough one in PBEsol, which in a charged cell gives a BRMIX warning, as it starts from neutral atoms. Every run is a single point at a structure that r²SCAN relaxed in our DFT code, in a cell that a learned potential had quenched. A defect's structure is a minimum from a search about one site. It needn't be the lowest there, nor its charge the stable one. The cell has one defect for about 100 O, and a uniform background cancels any charge. Its O are matched to the perfect film's by the least movement, which also names any vacant site, and a distance from the defect is from the nearest of that site and its H. r²SCAN and LAK are meta-GGAs, and HSE06 is a screened hybrid. A shift is a core electron's binding energy, as XPS sees it, less its element's mean in the perfect cell. An initial-state shift has no hole, and is that of the depth of r²SCAN's 1s level, for the metals too. A shift with the hole comes from the cost in total energy of taking an electron from one atom's O 1s, In 3d, Ga 2p or Zn 2p shell and out of the cell, while the valence electrons relax, without spin, and the atoms and the other core electrons are held. That cost less the 1s level's depth is set against its mean over eight O, or two atoms of that metal, drawn at random from the perfect cell, and the difference is added to the initial-state shift. A defect's cell is aligned with the perfect one on the levels of the half of the atoms that lie furthest from the defect. The atoms described are any hydroxyl's O, the nearest metal to any H on metal and, where electrons are trapped, the nearby metal or pair of metals whose spheres gain most s electrons in r²SCAN. Beside an H, those must also match the metals that hold the electrons in our DFT code. If that leaves no O or no metal, the most changed one is added, which is that within 4 Å whose 1s level the defect moves most, up or down. In, Ga and Zn count as bonded to O within 2.65, 2.35 and 2.5 Å, and to H within 2.45, 2.2 and 2.25, and H to O within 1.3.", "film's_making": "The film is modelled by 8 cubic, periodic and stoichiometric cells of 168 atoms, with no surface and no hydrogen of their own. A learned potential cooled each from a melt, at 10 K/ps from 1,900 to 700 K, in a swollen box that it then released, which left it less dense, with wider voids. r²SCAN relaxed the cells to zero pressure, though a cube keeps a shear stress of about 1 GPa, and aged them: it put a vacancy (neutral, and +2) or a proton at each O, or a hydride beside each metal atom, relaxed, undid that and relaxed again, and kept any form that was over 0.04 eV lower with no O–O or metal–metal bond. A wider search can still find lower ones. A sputtered or ALD film isn't made so, and its structure may differ.", "known_errors": "An initial-state shift can have the wrong sign beside a defect: in our first 450 or so defects, r²SCAN's hole added 0.4 to 1.0 eV at a hydroxyl, and took 0.3 to 1.0 eV from a metal with trapped electrons, 0.2 ± 0.1 from a hydride's metal and 0.1 ± 0.2 from an O beside a vacancy. Beside a charged defect that was alone, with no free carriers, the shifts would be roughly 0.2 eV higher for each positive charge and lower for each negative one, which can be 100% of them, and that isn't added. The few drawn atoms leave the zero of the shifts with a hole unsure by about 0.04 eV, or 8% of a shift of 0.5 eV. In five defects' cells, a cutoff of 600 eV or four k-points moved r²SCAN's shifts by at most 0.01 eV, or 2% of their mean size. Between gases, such shifts were within about 5% of those of PySCF with all electrons, though each metal had only two or three gases. No larger cell was tried, and no second code has repeated a film.", "lab_check": "Against hydroxyls' measured O 1s shifts in eight crystalline hydroxides and oxyhydroxides, r²SCAN's were 14% (0.16 eV) off on average, mostly too small, which passes our bar of 25%. LAK's and HSE06's were 12% off. In amorphous InGaZnO₄, ZnGa₂O₄ and ZnAl₂O₄, seven separations of O 1s from a metal's line, less the same in that metal's own oxide, were 92% (0.23 eV) off in r²SCAN, which misses that bar, though the sources themselves scatter by 0.1 to 0.3 eV. The shifts of metal–metal bonds in GaSe and InSe had the right sign and were 33% too small, but are too few for a test. No shift at a vacancy or a hydride was checked.", "series": "XPS shifts: oxygen vacancies in amorphous InGaZnO₄ of low density (5.53 g/cm³)", "cell": {"name": "cell 4, site 141", "atoms_with_no_defect": "In24 Ga24 Zn24 O96", "side_Å": 13.16, "film's_density_g/cm³": 5.53}, "charge": "0", "metals_about_the_vacant_site_in_the_perfect_film": "InGaZn", "atoms_within_4_Å_of_the_defect_or_described_below,_by_their_numbers_in_this_cell,_xyz_in_Å": "the vacant site: 0.00 0.00 0.00; Zn 52: 1.37 0.28 0.34; Ga 26: -0.47 0.88 -1.36; In 7: -1.06 -1.21 1.06; O 119: -0.90 2.46 -0.52; O 84: -1.31 0.54 2.31; Zn 49: -0.95 2.28 1.34; O 118: 0.87 0.73 -2.68; O 115: 0.42 -2.74 0.93; O 140: 2.63 -0.83 1.25; O 104: 2.43 1.86 -0.03; O 89: -1.94 0.60 -2.44; O 159: -2.84 -1.43 0.06; O 106: 0.48 -2.73 -1.93; Zn 55: 1.25 -1.17 -2.98; O 98: 0.80 2.41 2.34; Zn 48: 0.39 0.72 3.41; O 144: 0.58 -1.15 3.44; Ga 41: 1.25 -3.57 -0.48; In 10: 1.90 -2.40 2.45; In 11: -3.65 -0.15 -1.58; Zn 66: 1.84 3.40 1.02", "atoms": [{"line": "O 1s of atom 98", "is": "the most changed O within 4 Å", "neighbours_(and_how_many_O_each_metal_has)": "Zn at 1.95 Å (4 O), Zn at 1.95 Å (4 O), Zn at 2.02 Å (4 O), Zn at 2.04 Å (4 O)", "from_the_defect_Å": 3.45, "in_the_perfect_film": "Zn at 2.00 Å (4 O), Zn at 2.00 Å (4 O), Zn at 2.06 Å (4 O), Zn at 2.15 Å (4 O), Zn at 2.31 Å (4 O)", "moved_from_there_Å": 0.23, "initial-state_shift_in_r²SCAN_eV": 0.16, "of_which_the_change_from_the_perfect_film_eV": -0.22, "shift_with_the_hole_eV": {"r²SCAN": 0.03, "LAK": -0.02, "HSE06": -0.01}}, {"line": "Zn 2p of atom 52", "is": "a metal with a share of the trapped electrons", "neighbours": "O at 1.90 and 1.94 Å; nearest metal Ga at 2.57 Å", "from_the_defect_Å": 1.44, "in_the_perfect_film": "O at 1.89, 1.91, 1.93 and 2.31 Å; nearest metal Zn at 2.94 Å", "moved_from_there_Å": 0.62, "s_electrons_gained_in_r²SCAN": 0.09, "initial-state_shift_in_r²SCAN_eV": 1.22, "of_which_the_change_from_the_perfect_film_eV": 1.27, "shift_with_the_hole_eV": {"r²SCAN": 0.37, "LAK": 0.36, "HSE06": 0.33}}, {"line": "Ga 2p of atom 26", "is": "a metal with a share of the trapped electrons", "neighbours": "O at 1.84, 1.85 and 1.89 Å; nearest metal Zn at 2.57 Å", "from_the_defect_Å": 1.68, "in_the_perfect_film": "O at 1.83, 1.83, 1.85 and 1.86 Å; nearest metal Zn at 2.99 Å", "moved_from_there_Å": 0.18, "s_electrons_gained_in_r²SCAN": 0.06, "initial-state_shift_in_r²SCAN_eV": 0.05, "of_which_the_change_from_the_perfect_film_eV": 0.5, "shift_with_the_hole_eV": {"r²SCAN": -0.5, "LAK": -0.54, "HSE06": -0.51}}], "other_atoms_within_4_Å": {"columns": "the atom (and its neighbours), its distance from the defect in Å, its initial-state shift in r²SCAN, and the change in that from the perfect film, in eV", "rows": ["In 7 (4 O, was 5 O) 1.93 0.41 0.50", "O 119 (GaZn2) 2.67 -0.24 0.15", "O 84 (InGaZn2) 2.71 0.10 0.14", "Zn 49 (4 O) 2.80 0.11 0.10", "O 118 (Ga2Zn) 2.91 0.17 0.03", "O 115 (In2Ga) 2.93 -0.23 0.14", "O 140 (InGaZn) 3.03 -0.41 0.08", "O 104 (GaZn2) 3.06 -0.15 0.03", "O 89 (InGaZn) 3.17 -0.26 0.00", "O 159 (In3) 3.18 -0.43 0.06", "O 106 (InGaZn) 3.38 -0.13 0.06", "Zn 55 (4 O) 3.43 0.02 0.04", "Zn 48 (4 O) 3.51 0.31 -0.12", "O 144 (InGaZn) 3.68 -0.25 -0.06", "Ga 41 (4 O) 3.81 0.11 0.12", "In 10 (5 O) 3.92 -0.41 0.02", "In 11 (5 O) 3.98 0.16 -0.01", "Zn 66 (4 O) 4.00 0.09 -0.13"]}, "initial-state_shifts_in_r²SCAN_of_the_cell's_95_O": {"mean_change_from_the_perfect_film_of_the_11_within_4_Å_eV": 0.04, "greatest_eV": {"here": 0.98, "at_the_same_sites_in_the_perfect_film": 0.95}, "number_over_+0.8_eV": {"here": 4, "at_the_same_sites_in_the_perfect_film": 4}}, "mean_seconds_for_one_hole_on_16_vCPUs,_with_the_last_two_starting_from_r²SCAN's_orbitals": {"the start in PBEsol": 274, "r²SCAN": 478, "LAK": 560, "HSE06": 2785}, "run_times": ["r²SCAN ground state, with core levels and field gradients, in VASP, 2 runs (167 to 168 atoms): 605 to 845 s each on 16 vCPUs (AMD EPYC).", "single points with a core hole in r²SCAN, then LAK, then HSE06, in VASP, 3 runs (167 atoms): 3,820 to 4,316 s each on 16 vCPUs (AMD EPYC, Intel Xeon).", "LAK ground state, with core levels and field gradients, in VASP (167 atoms): 794 s on 16 vCPUs (AMD EPYC).", "HSE06 ground state, with core levels and field gradients, in VASP (167 atoms): 3,718 s on 16 vCPUs (AMD EPYC)."]}